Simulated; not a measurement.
{"material": "amorphous SiO₂/largely crystalline HfO₂ with an oxide layer of 50% Dy and 50% Y", "family": "dipole layers between amorphous silica and largely crystalline hafnia", "design": {"dopant": "Dy", "codopant": "Y", "share": 50}, "added_cations_1e14_per_cm2": {"Dy": 3.63, "Y": 3.63}, "method": "Learned potentials made this structure. NEP89 quenched the two films, and PET-MAD relaxed them, and then, with every mass set to 25 u, melted the middle of the stack at 5000 K, held it at 3200 K for 4.5 ps, cooled it to 1400 K in 9 ps and then to 100 K, and relaxed it. r²SCAN in our DFT code at 500 eV (PAW, Γ point, dipole correction) then relaxed it for up to 12 steps, towards 0.12 eV/Å. Atoms tagged 0 stayed where the potentials put them, and those tagged 2 moved as one body. The undoped stacks' and crystalline oxides' values were calculated beforehand in our DFT code, with the same PAW files. A threshold shift is the vacuum step of a blank, which is the same stack with a layer of HfO₂, less this stack's. The learned potential is poor for open 4f shells, so it melted Y in place of Dy, and only the DFT relaxation tells the two apart. There Dy is trivalent, with its 4f electrons held in the core, so their levels are left out of the gap.", "check_against_measurements": "This method missed its check: for six elements, differences between mean shifts were 0.32 V off, where 0.25 was allowed and predicting no change gives 0.44. That supports a large change's direction, and not its size. The other quantities are unchecked. Measured with Dy alone, in other stacks: about −0.25 V from a 1 nm cap, of which an unknown share reached the interface (Van Elshocht et al., Journal of Vacuum Science and Technology B 27, 209, 2009). Measured with Y alone, in other stacks: −0.14 V for 0.1 nm of its oxide, and −0.22 V for 0.7 nm (Zheng et al., IEEE Transactions on Electron Devices, 2022).", "limits": "There is no silicon channel, gate metal or fixed charge, and the layer was put at the interface by hand. The potentials have no explicit long-range electrostatics. PET-MAD's energies favour large dipoles more than r²SCAN's do, so it probably exaggerates differences between layers. The slab's free faces can set its gap. The melt's height is fixed by an assumed volume for each oxide, which the added thickness mostly repeats.", "note": "This is one small glass. Its step scatters from glass to glass by 0.6 to 1.2 V, depending on the layer, so only the mean of many is a prediction. A state's shares are as our DFT code divides it among the atoms, and another division would give other shares.", "caution": "Some of these results are doubtful; see the notes after them.", "zero_of_the_shifts": "The blank only adds HfO₂ to HfO₂, which should shift nothing, yet its vacuum step lies 0.26 ± 0.05 V from that of the stack with no layer, for an unknown cause. So the zero of these shifts is unsure by about that much, and those from the blank were mostly more negative than the measured ones.", "threshold_shift_of_all_cells_V": {"mean": -0.301, "standard_error": 0.07, "cells": 128, "mean_from_the_stack_with_no_layer": -0.036}, "r2SCAN": {"vacuum_step_hafnia_less_silica_eV": -1.083, "slab_gap_eV": 3.984, "highest_filled_state_shares": {"O": 0.95, "Si": 0.0, "Hf": 0.01, "Dy": 0.03, "Y": 0.01}, "lowest_empty_state_shares": {"O": 0.39, "Si": 0.0, "Hf": 0.6, "Dy": 0.0, "Y": 0.0}, "threshold_shift_V": -0.335, "largest_force_left_eV_per_angstrom": 0.097, "dopants": {"Dy": {"effective_coordination_number": 5.04, "oxygen_bond_angstrom": 2.289, "share_of_its_oxygens_on_Si": 0.64, "share_of_its_oxygens_on_Hf": 0.41}, "Y": {"effective_coordination_number": 5.42, "oxygen_bond_angstrom": 2.259, "share_of_its_oxygens_on_Si": 0.58, "share_of_its_oxygens_on_Hf": 0.37}}, "Si_O_Si_bridges": 39, "oxygens_on_one_Si": 18, "O_O_bonds": 0}, "structure_from_the_learned_potentials": {"cell_angstrom": [10.5, 10.5, 29.0], "elements": "O O O O O O Si O O O O O Si Si O O Si O O Si O O Si Si O O O Si O Si Si O O O O O Si O O O Si O O Si Si Si O Si Si Si Si Si O O Si Si O O O O O Si O O Si O O O O O O O Hf O Hf Hf O Hf Hf Hf O Hf O O O O O O O Hf Hf O Hf Hf O O O O Hf O O O Hf O O O O Hf O O O O O Hf O O O Hf Hf Hf O Hf O O O Hf Hf O O O O O O O O O O Hf Hf O O O Hf O O O Dy Y Dy Y O O O O Y O O Y O O Dy Dy O O", "tags": "11011101000011110100001111110101011001101010001011111001111110011000000121112121222212212121211121221121211211122111211112222122112212222121112211111111111111111111", "positions_angstrom": [[7.438, 4.466, 13.54], [3.018, 0.951, 13.176], [5.738, 10.232, 6.176], [3.536, 4.355, 18.078], [1.495, 4.201, 11.725], [2.396, 6.582, 11.957], [6.43, 6.566, 7.404], [10.307, 5.536, 13.486], [1.25, 0.537, 7.289], [0.655, 1.933, 5.169], [3.642, 8.702, 6.614], [6.142, 5.999, 8.926], [8.018, 3.151, 12.819], [4.862, 6.413, 9.893], [10.055, 1.375, 9.005], [3.882, 4.759, 13.118], [0.728, 7.141, 7.805], [2.304, 1.801, 9.368], [9.621, 7.134, 5.258], [8.644, 1.46, 8.143], [10.139, 5.967, 7.562], [3.02, 0.403, 5.496], [0.534, 8.961, 16.891], [8.639, 9.95, 11.444], [6.057, 7.547, 13.941], [7.011, 2.833, 11.552], [0.52, 8.18, 12.086], [10.435, 4.883, 12.079], [0.461, 9.756, 5.063], [6.426, 9.092, 13.574], [0.999, 1.764, 8.326], [5.267, 10.008, 12.887], [2.16, 6.698, 7.153], [0.812, 7.474, 9.403], [5.185, 1.767, 9.951], [4.944, 6.432, 6.69], [1.363, 0.512, 5.672], [7.626, 2.371, 9.032], [7.497, 0.368, 10.695], [7.773, 0.113, 7.917], [3.794, 0.994, 9.523], [8.379, 9.39, 5.747], [7.99, 1.978, 13.925], [7.14, 9.61, 6.804], [4.124, 10.233, 6.553], [3.674, 7.267, 7.325], [3.921, 5.122, 10.479], [10.28, 2.947, 6.153], [1.835, 7.732, 12.966], [10.36, 7.577, 10.729], [3.721, 10.213, 12.382], [6.795, 1.802, 10.314], [9.805, 3.584, 15.846], [0.056, 8.493, 7.21], [9.87, 8.713, 5.757], [2.939, 5.097, 11.824], [9.161, 8.697, 10.503], [2.94, 8.902, 12.822], [5.517, 7.036, 11.196], [7.814, 9.236, 12.693], [9.78, 0.333, 12.197], [9.252, 5.818, 6.206], [8.962, 2.128, 6.691], [9.95, 5.981, 10.964], [0.617, 2.682, 15.547], [9.746, 4.379, 5.562], [3.961, 7.389, 8.92], [6.796, 8.162, 7.467], [7.65, 5.815, 6.612], [4.055, 0.388, 8.047], [0.745, 3.134, 7.469], [3.571, 10.466, 10.763], [5.162, 6.691, 22.406], [6.948, 4.408, 18.07], [5.296, 0.432, 18.339], [8.489, 5.692, 18.458], [5.162, 2.807, 23.88], [6.932, 8.426, 19.825], [3.412, 4.103, 23.51], [1.484, 0.799, 18.395], [1.662, 2.808, 23.882], [6.913, 9.354, 23.507], [10.412, 0.324, 22.121], [6.912, 2.853, 21.925], [10.262, 1.915, 18.517], [5.165, 8.059, 23.878], [5.162, 10.499, 23.932], [3.457, 1.449, 18.361], [3.41, 2.852, 21.925], [1.824, 5.674, 18.39], [3.412, 9.353, 23.507], [0.596, 7.572, 17.828], [6.91, 4.103, 23.51], [10.421, 3.355, 19.877], [5.016, 9.455, 19.714], [5.169, 4.24, 19.996], [3.412, 0.325, 22.118], [5.203, 1.701, 20.261], [8.66, 6.689, 22.408], [10.416, 8.104, 21.921], [4.842, 2.699, 15.688], [8.786, 7.011, 20.055], [10.412, 9.351, 23.509], [1.582, 6.998, 20.257], [3.413, 5.576, 22.121], [10.368, 4.961, 18.443], [5.157, 6.961, 20.31], [1.662, 6.689, 22.405], [8.454, 1.677, 20.274], [1.618, 2.118, 16.731], [1.793, 9.546, 19.664], [8.663, 8.058, 23.879], [8.662, 10.5, 23.937], [6.881, 3.093, 19.823], [3.472, 6.984, 18.354], [4.711, 10.238, 16.646], [10.413, 2.851, 21.928], [8.579, 0.568, 18.508], [10.484, 8.427, 19.801], [3.485, 3.006, 19.77], [10.061, 8.752, 15.647], [5.163, 1.44, 22.407], [3.413, 8.102, 21.923], [1.662, 5.249, 23.933], [5.162, 5.249, 23.934], [5.13, 5.659, 18.47], [1.662, 1.439, 22.409], [8.664, 2.808, 23.882], [8.734, 9.511, 20.042], [6.761, 7.04, 18.38], [8.658, 5.249, 23.936], [6.911, 5.575, 22.12], [1.749, 5.343, 16.452], [6.916, 8.104, 21.922], [1.662, 8.058, 23.876], [6.915, 0.327, 22.12], [1.663, 10.499, 23.935], [3.385, 8.245, 19.88], [10.411, 4.103, 23.512], [1.785, 4.244, 19.913], [7.033, 9.681, 18.18], [8.577, 4.248, 20.056], [8.664, 1.441, 22.411], [10.41, 5.576, 22.122], [6.831, 1.828, 18.172], [5.201, 5.932, 16.378], [10.497, 6.157, 15.462], [3.582, 4.495, 15.569], [3.425, 1.069, 15.589], [5.855, 5.737, 12.826], [1.679, 1.759, 20.255], [1.854, 9.888, 16.778], [8.556, 1.001, 16.486], [8.493, 6.395, 16.538], [6.666, 7.647, 16.221], [9.573, 3.432, 12.149], [1.748, 3.259, 14.478], [9.005, 10.481, 14.569], [10.27, 9.858, 18.11], [0.255, 1.322, 14.641], [1.007, 1.901, 12.72], [7.505, 2.815, 16.01], [6.97, 9.571, 15.02], [1.628, 7.331, 14.469]]}, "structure_after_r2SCAN": {"cell_angstrom": [10.5, 10.5, 29.0], "elements": "O O O O O O Si O O O O O Si Si O O Si O O Si O O Si Si O O O Si O Si Si O O O O O Si O O O Si O O Si Si Si O Si Si Si Si Si O O Si Si O O O O O Si O O Si O O O O O O O Hf O Hf Hf O Hf Hf Hf O Hf O O O O O O O Hf Hf O Hf Hf O O O O Hf O O O Hf O O O O Hf O O O O O Hf O O O Hf Hf Hf O Hf O O O Hf Hf O O O O O O O O O O Hf Hf O O O Hf O O O Dy Y Dy Y O O O O Y O O Y O O Dy Dy O O", "tags": "11011101000011110100001111110101011001101010001011111001111110011000000121112121222212212121211121221121211211122111211112222122112212222121112211111111111111111111", "positions_angstrom": [[7.261, 4.557, 13.509], [2.861, 1.148, 12.982], [5.738, 10.232, 6.176], [3.302, 4.644, 17.753], [1.322, 4.435, 11.534], [2.405, 6.791, 11.712], [6.43, 6.566, 7.404], [10.085, 5.783, 13.279], [1.25, 0.537, 7.289], [0.655, 1.933, 5.169], [3.642, 8.702, 6.614], [6.142, 5.999, 8.926], [7.873, 3.348, 12.626], [4.823, 6.344, 9.867], [10.049, 1.386, 9.012], [3.696, 4.906, 12.955], [0.728, 7.141, 7.805], [2.288, 1.873, 9.343], [9.621, 7.134, 5.258], [8.644, 1.46, 8.143], [10.139, 5.967, 7.562], [3.02, 0.403, 5.496], [0.423, 9.243, 16.584], [8.61, 10.148, 11.276], [5.927, 7.951, 13.809], [6.893, 3.067, 11.356], [0.496, 8.338, 11.983], [10.27, 5.102, 11.894], [0.461, 9.756, 5.063], [6.363, 9.444, 13.376], [0.999, 1.764, 8.326], [5.197, 10.334, 12.691], [2.16, 6.698, 7.153], [0.841, 7.571, 9.367], [5.118, 1.885, 9.863], [4.944, 6.432, 6.69], [1.363, 0.512, 5.672], [7.597, 2.457, 8.9], [7.44, 0.554, 10.579], [7.773, 0.113, 7.917], [3.764, 1.065, 9.466], [8.379, 9.39, 5.747], [7.865, 2.117, 13.652], [7.14, 9.61, 6.804], [4.124, 10.233, 6.553], [3.674, 7.267, 7.325], [3.747, 5.112, 10.269], [10.28, 2.947, 6.153], [1.842, 7.86, 12.802], [10.317, 7.76, 10.622], [3.621, 10.394, 12.27], [6.724, 1.971, 10.182], [9.57, 3.848, 15.568], [0.056, 8.493, 7.21], [9.87, 8.713, 5.757], [2.821, 5.252, 11.626], [9.154, 8.901, 10.353], [2.922, 9.069, 12.805], [5.42, 6.84, 11.253], [7.768, 9.45, 12.52], [9.754, 0.541, 11.997], [9.252, 5.818, 6.206], [8.962, 2.128, 6.691], [9.79, 6.199, 10.788], [0.41, 2.989, 15.276], [9.746, 4.379, 5.562], [3.961, 7.389, 8.92], [6.796, 8.162, 7.467], [7.65, 5.815, 6.612], [4.055, 0.388, 8.047], [0.745, 3.134, 7.469], [3.496, 10.511, 10.655], [4.934, 7.029, 22.06], [6.732, 4.702, 17.691], [5.101, 0.733, 17.993], [8.233, 6.023, 18.109], [4.933, 3.145, 23.534], [6.728, 8.735, 19.502], [3.184, 4.441, 23.164], [1.281, 1.104, 18.098], [1.434, 3.146, 23.536], [6.685, 9.692, 23.161], [10.184, 0.662, 21.775], [6.684, 3.191, 21.579], [10.06, 2.206, 18.221], [4.936, 8.397, 23.531], [4.934, 10.838, 23.586], [3.266, 1.717, 18.013], [3.182, 3.19, 21.579], [1.595, 5.962, 18.108], [3.184, 9.692, 23.161], [0.442, 7.862, 17.514], [6.682, 4.441, 23.163], [10.153, 3.686, 19.544], [4.807, 9.761, 19.356], [4.955, 4.557, 19.632], [3.184, 0.663, 21.772], [4.987, 2.02, 19.91], [8.432, 7.028, 22.061], [10.187, 8.442, 21.575], [4.569, 2.97, 15.422], [8.543, 7.347, 19.71], [10.184, 9.689, 23.162], [1.37, 7.311, 19.927], [3.185, 5.914, 21.774], [10.113, 5.306, 18.17], [4.901, 7.274, 19.974], [1.433, 7.027, 22.059], [8.244, 2.02, 19.933], [1.43, 2.446, 16.452], [1.571, 9.847, 19.348], [8.434, 8.396, 23.532], [8.433, 10.838, 23.59], [6.658, 3.406, 19.468], [3.252, 7.278, 17.995], [4.56, 10.457, 16.317], [10.185, 3.189, 21.581], [8.39, 0.876, 18.173], [10.273, 8.739, 19.465], [3.27, 3.308, 19.424], [10.061, 8.982, 15.272], [4.935, 1.778, 22.061], [3.185, 8.441, 21.577], [1.434, 5.587, 23.586], [4.933, 5.587, 23.588], [4.898, 5.937, 18.071], [1.434, 1.778, 22.063], [8.435, 3.147, 23.536], [8.533, 9.839, 19.704], [6.494, 7.328, 18.091], [8.43, 5.587, 23.59], [6.682, 5.914, 21.774], [1.422, 5.513, 16.223], [6.687, 8.442, 21.576], [1.433, 8.396, 23.53], [6.686, 0.666, 21.773], [1.435, 10.837, 23.589], [3.183, 8.538, 19.533], [10.183, 4.441, 23.165], [1.55, 4.528, 19.595], [6.845, 9.945, 17.825], [8.312, 4.585, 19.732], [8.436, 1.779, 22.064], [10.182, 5.914, 21.776], [6.642, 2.109, 17.825], [4.989, 6.216, 15.962], [10.285, 6.491, 15.214], [3.241, 4.74, 15.29], [3.208, 1.32, 15.332], [5.645, 5.952, 13.135], [1.5, 2.056, 19.921], [1.726, 10.189, 16.503], [8.441, 1.291, 16.196], [8.27, 6.857, 16.267], [6.392, 8.174, 16.035], [9.41, 3.66, 11.962], [1.503, 3.577, 14.179], [8.949, 10.729, 14.321], [10.077, 10.134, 17.743], [0.139, 1.597, 14.394], [0.888, 2.139, 12.466], [7.334, 3.081, 15.665], [6.892, 9.982, 14.8], [1.665, 7.312, 14.267]]}, "notes_on_the_results": {"known_limit": "Where our DFT code holds a lanthanide's 4f shell in the core, it uses pslibrary's PAW files with an added f projector. That projector was set by agreement with VASP, so a repeat in VASP isn't wholly independent. "}, "run_times": ["melt and quench of 2 cells with the learned potential PET-MAD, 64 runs (164 atoms): 2,441 to 5,552 s each on 4 vCPUs (AMD EPYC, Intel Xeon).", "r²SCAN relaxation in our DFT code, 128 runs (164 atoms): 108 to 2,228 s each on 16 vCPUs (AMD EPYC, Intel Xeon).", "HSE06 single point in our DFT code, 4 runs (164 atoms): 458 to 1,429 s each on 16 vCPUs (AMD EPYC, Intel Xeon)."]}